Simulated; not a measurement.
{"series": "Responses to fields and strains: Fluorite oxides with 4 Al on cation sites and 4 Ta on cation sites, in a cell of 32 formula units, stress-free", "what_changes": "the host", "about": "These values are gathered from the members' own records, and the series may have further members that aren't given here. A pair of members is compared in the methods that have both. The methods disagree on it if two put it in opposite orders, each by more than any stated margin, and it's otherwise too close to tell if one is within that margin. Signs are counted likewise. A percentage is null where the mean size is within the margin. Agreement between methods doesn't show that they're right.", "quantities": [{"quantity": "the polar phase's mean static permittivity", "methods_and_checks": ["DFT, for one domain at 0 K, from structures that the learned potential PET-MAD proposed. Each functional has its own relaxations. Against measurements, the static permittivity of stress-free cells in r²SCAN+rVV10 had errors of −31 to +145% (8 values) in HfO2 and its alloys and −11 to +27% (6 values) in ZrO2 and its alloys."], "members": [{"member": "Hf0.5Zr0.5O2", "note": "In r²SCAN the polar cell lies 29% of the way from the pure phase to the monoclinic phase, so its piezoelectric constants can be far from an undistorted one's.", "r²SCAN+rVV10": 24.9, "r²SCAN": 30.9, "PBEsol": 26.0, "LDA": 24.2}, {"member": "HfO2", "note": "Its own record lists a doubt. In PBEsol the polar cell would deform if it were wholly free, so its permittivity is only that of a held cell.", "r²SCAN+rVV10": 23.7, "LDA": 22.7}, {"member": "ZrO2", "r²SCAN+rVV10": 26.6, "r²SCAN": 29.5, "PBEsol": 27.3, "LDA": 26.3}]}, {"quantity": "the polar phase's e33, in C/m²", "methods_and_checks": ["DFT, for one domain at 0 K, from structures that the learned potential PET-MAD proposed. Each functional has its own relaxations. Signs are for an axis along the polarisation, as counted from the fluorite structure. This quantity wasn't checked against measurements in HfO2 or ZrO2."], "members": [{"member": "Hf0.5Zr0.5O2", "note": "In r²SCAN the polar cell lies 29% of the way from the pure phase to the monoclinic phase, so its piezoelectric constants can be far from an undistorted one's.", "r²SCAN+rVV10": -2.08, "r²SCAN": -2.77, "PBEsol": -2.22, "LDA": -1.5}, {"member": "HfO2", "note": "Its own record lists a doubt. In PBEsol the polar cell would deform if it were wholly free.", "r²SCAN+rVV10": -2.19, "LDA": -1.52}, {"member": "ZrO2", "r²SCAN+rVV10": -1.84, "r²SCAN": -2.15, "PBEsol": -1.8, "LDA": -1.58}], "agreement": {"margin": 0.015, "all methods": {"on_each_member's_sign": {"agree": 3, "disagree": 0}, "on_each_pair's_order": {"agree": 1, "disagree": 2}}, "LDA against r²SCAN+rVV10": {"on_each_member's_sign": {"agree": 3, "disagree": 0}, "on_each_pair's_order": {"agree": 1, "disagree": 2}, "mean_difference": 0.503, "mean_absolute_difference_as_percent_of_the_mean_size": 24.7, "mean_absolute_difference_in_changes_between_members_as_percent_of_their_mean_size": 117.1}, "r²SCAN against r²SCAN+rVV10": {"on_each_member's_sign": {"agree": 2, "disagree": 0}, "on_each_pair's_order": {"agree": 1, "disagree": 0}, "mean_difference": -0.5, "mean_absolute_difference_as_percent_of_the_mean_size": 25.5, "mean_absolute_difference_in_changes_between_members_as_percent_of_their_mean_size": 158.3}, "PBEsol against r²SCAN+rVV10": {"on_each_member's_sign": {"agree": 2, "disagree": 0}, "on_each_pair's_order": {"agree": 1, "disagree": 0}, "mean_difference": -0.05, "mean_absolute_difference_as_percent_of_the_mean_size": 4.6, "mean_absolute_difference_in_changes_between_members_as_percent_of_their_mean_size": 75.0}}}, {"quantity": "the polar phase's d33 with its plane clamped, in pm/V", "methods_and_checks": ["DFT, for one domain at 0 K, from structures that the learned potential PET-MAD proposed. Each functional has its own relaxations. Signs are for an axis along the polarisation, as counted from the fluorite structure. This quantity wasn't checked against measurements in HfO2 or ZrO2."], "members": [{"member": "Hf0.5Zr0.5O2", "note": "In r²SCAN the polar cell lies 29% of the way from the pure phase to the monoclinic phase, so its piezoelectric constants can be far from an undistorted one's. The polar phase's softest strain has a modulus of 47 GPa in r²SCAN+rVV10, 3 GPa in r²SCAN, 18 GPa in PBEsol and 66 GPa in LDA, so the constants d that involve it are uncertain.", "r²SCAN+rVV10": -6.17, "r²SCAN": -7.85, "PBEsol": -9.24, "LDA": -3.88}, {"member": "HfO2", "note": "Its own record lists a doubt. In PBEsol the polar cell would deform if it were wholly free. The polar phase's softest strain has a modulus of 35 GPa in r²SCAN+rVV10 and 73 GPa in LDA, so the constants d that involve it are uncertain.", "r²SCAN+rVV10": -7.02, "LDA": -3.89}, {"member": "ZrO2", "note": "Its own record lists a doubt. The polar phase's softest strain has a modulus of 45 GPa in r²SCAN+rVV10, 30 GPa in r²SCAN, 41 GPa in PBEsol and 59 GPa in LDA, so the constants d that involve it are uncertain.", "r²SCAN+rVV10": -5.39, "r²SCAN": -6.3, "PBEsol": -5.74, "LDA": -4.08}], "agreement": {"margin": 0.05, "all methods": {"on_each_member's_sign": {"agree": 3, "disagree": 0}, "on_each_pair's_order": {"agree": 0, "disagree": 2, "too_close_to_tell": 1}}, "LDA against r²SCAN+rVV10": {"on_each_member's_sign": {"agree": 3, "disagree": 0}, "on_each_pair's_order": {"agree": 0, "disagree": 2, "too_close_to_tell": 1}, "mean_difference": 2.24, "mean_absolute_difference_as_percent_of_the_mean_size": 36.2, "mean_absolute_difference_in_changes_between_members_as_percent_of_their_mean_size": 111.7}, "r²SCAN against r²SCAN+rVV10": {"on_each_member's_sign": {"agree": 2, "disagree": 0}, "on_each_pair's_order": {"agree": 1, "disagree": 0}, "mean_difference": -1.29, "mean_absolute_difference_as_percent_of_the_mean_size": 22.4, "mean_absolute_difference_in_changes_between_members_as_percent_of_their_mean_size": 98.7}, "PBEsol against r²SCAN+rVV10": {"on_each_member's_sign": {"agree": 2, "disagree": 0}, "on_each_pair's_order": {"agree": 1, "disagree": 0}, "mean_difference": -1.71, "mean_absolute_difference_as_percent_of_the_mean_size": 29.6, "mean_absolute_difference_in_changes_between_members_as_percent_of_their_mean_size": 348.7}}}, {"quantity": "the tetragonal phase's mean static permittivity", "methods_and_checks": ["DFT, for one domain at 0 K, from structures that the learned potential PET-MAD proposed. Each functional has its own relaxations. Against measurements, the static permittivity of stress-free cells in r²SCAN+rVV10 had errors of −31 to +145% (8 values) in HfO2 and its alloys and −11 to +27% (6 values) in ZrO2 and its alloys."], "members": [{"member": "Hf0.5Zr0.5O2", "note": "In every method the tetragonal cell has distorted with the cell's own period, and only 21 to 38% of the Hf and Zr that could have eight bonds keep them. That can halve its permittivity.", "r²SCAN+rVV10": 25.8, "PBEsol": 26.0, "LDA": 26.8, "HSE06": 23.5}, {"member": "HfO2", "note": "In every method the tetragonal cell has distorted with the cell's own period, and only 21 to 29% of the Hf and Zr that could have eight bonds keep them. That can halve its permittivity.", "r²SCAN+rVV10": 24.9, "r²SCAN": 24.8, "PBEsol": 25.4, "LDA": 24.8, "HSE06": 23.5}, {"member": "ZrO2", "note": "In every method the tetragonal cell has distorted with the cell's own period, and only 50 to 67% of the Hf and Zr that could have eight bonds keep them. That can halve its permittivity. In r²SCAN+rVV10 the tetragonal cell would deform if it were wholly free, so its permittivity is only that of a held cell. The other methods weren't tested for that.", "LDA": 41.2}]}, {"quantity": "the monoclinic phase's mean static permittivity", "methods_and_checks": ["DFT, for one domain at 0 K, from structures that the learned potential PET-MAD proposed. Each functional has its own relaxations. Against measurements, the static permittivity of stress-free cells in r²SCAN+rVV10 had errors of −31 to +145% (8 values) in HfO2 and its alloys and −11 to +27% (6 values) in ZrO2 and its alloys."], "members": [{"member": "Hf0.5Zr0.5O2", "r²SCAN+rVV10": 19.4, "r²SCAN": 20.2, "PBEsol": 20.2, "LDA": 19.1, "HSE06": 19.2}, {"member": "HfO2", "r²SCAN+rVV10": 18.4, "r²SCAN": 19.1, "PBEsol": 19.4, "LDA": 18.4, "HSE06": 18.6}, {"member": "ZrO2", "r²SCAN+rVV10": 20.3, "r²SCAN": 21.0, "PBEsol": 21.1, "LDA": 19.9, "HSE06": 20.0}], "agreement": {"margin": 0.2, "all methods": {"on_each_member's_sign": {"agree": 3, "disagree": 0}, "on_each_pair's_order": {"agree": 3, "disagree": 0}}, "r²SCAN against r²SCAN+rVV10": {"on_each_member's_sign": {"agree": 3, "disagree": 0}, "on_each_pair's_order": {"agree": 3, "disagree": 0}, "mean_difference": 0.733, "mean_absolute_difference_as_percent_of_the_mean_size": 3.8, "mean_absolute_difference_in_changes_between_members_as_percent_of_their_mean_size": 5.3}, "PBEsol against r²SCAN+rVV10": {"on_each_member's_sign": {"agree": 3, "disagree": 0}, "on_each_pair's_order": {"agree": 3, "disagree": 0}, "mean_difference": 0.867, "mean_absolute_difference_as_percent_of_the_mean_size": 4.5, "mean_absolute_difference_in_changes_between_members_as_percent_of_their_mean_size": 10.5}, "LDA against r²SCAN+rVV10": {"on_each_member's_sign": {"agree": 3, "disagree": 0}, "on_each_pair's_order": {"agree": 3, "disagree": 0}, "mean_difference": -0.233, "mean_absolute_difference_as_percent_of_the_mean_size": 1.2, "mean_absolute_difference_in_changes_between_members_as_percent_of_their_mean_size": 21.1}, "HSE06 against r²SCAN+rVV10": {"on_each_member's_sign": {"agree": 3, "disagree": 0}, "on_each_pair's_order": {"agree": 3, "disagree": 0}, "mean_difference": -0.1, "mean_absolute_difference_as_percent_of_the_mean_size": 1.2, "mean_absolute_difference_in_changes_between_members_as_percent_of_their_mean_size": 26.3}}}]}